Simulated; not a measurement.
{"formula": "CH3KO4S", "space_group": "P2_1/c", "property": "Bader charges", "method": {"name": "r²SCAN+rVV10, with Bader's analysis of the density", "program": "our DFT code", "known_error": "In our tests on over 100 crystals, our DFT code's and VASP's mean charges of an element differed by 0.01 e in the median, and by about 0.3 e at most, in perchlorates, where our DFT code's match a calculation with all the electrons."}, "notes": ["Sites are numbered by element in the order of the structure's list, and are given only where an element's atoms differ by 0.05 e or more.", "A Bader charge is not an oxidation state: in a salt it's usually smaller, and in an alloy it also counts how the atoms share the space.", "Our own script averages the atoms' charges, and gives any maximum of the density on a bond between two like atoms of a non-metal or metalloid to those atoms.", "The remaining notes are on the crystal's structure and ground state.", "The gap in r²SCAN+rVV10 is typically 20 to 30% too narrow, by our tests."], "structure": {"cell": {"a": 9.024, "b": 6.864, "c": 7.281, "beta": 92.8}, "sites": [["K", "4e", 0.1349, 0.0899, 0.1657], ["H", "4e", 0.4233, 0.5466, 0.3843], ["H", "4e", 0.4738, 0.1131, 0.3108], ["H", "4e", 0.5009, 0.2148, 0.6306], ["C", "4e", 0.4504, 0.6644, 0.2911], ["O", "4e", 0.0795, 0.6939, 0.0519], ["O", "4e", 0.1579, 0.0315, 0.7966], ["O", "4e", 0.2722, 0.0518, 0.5049], ["O", "4e", 0.3165, 0.7379, 0.2001], ["S", "4e", 0.1982, 0.5744, 0.1325]], "relaxed_in": "r²SCAN+rVV10", "starting_structure": "a measured one from the Crystallography Open Database"}, "values": {"mean_charges_e": {"K": 0.9, "H": 0.06, "C": 0.4, "O": -1.38, "S": 4.01}, "charges_of_unlike_sites_e": {"O1": -1.42, "O2": -1.43, "O3": -1.42, "O4": -1.24}, "mean_basin_volumes_Å3": {"K": 18.9, "H": 6.0, "C": 9.2, "O": 15.7, "S": 3.6}}, "ground_state": {"method": "r²SCAN+rVV10", "program": "our DFT code", "energy_above_hull_meV_per_atom": 143, "magnetic_order": "none"}, "run_times": {"this_property": ["Our DFT code, r²SCAN+rVV10 single point with Bader charges (40 atoms, 80 k-points): 23 s on 16 vCPUs (AMD EPYC)."]}}